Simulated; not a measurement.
{"formula": "MnCo5Ge3", "space_group": "P6_3/mcm", "property": "orbital make-up of the electronic states", "method": {"name": "r²SCAN, with Löwdin's projections of the states", "program": "our DFT code", "known_error": "In our tests on 61 crystals, our DFT code and VASP agreed within 0.05 eV on a centre and 1 point on a share nine times in ten, but another choice of orbitals often changes a share by 10 to 60% of itself, and typically moves a centre by 0.1 eV, or by 0.3 for an early metal's d and 0.7 for a metal's p."}, "notes": ["Our DFT code projects the states on free atoms' orbitals, made orthogonal by Löwdin's method, and our own script averages over energy, so counts and shares are approximate.", "A shell's centre is the mean energy of the middle 80% of its filled states, over all its element's atoms, and its marks are the means around their 10% and 90% points. Its count includes its share of the bonds, so a formally empty shell has one too.", "Energies are from the Fermi level, and states are counted down to −12 eV, or −17 for Ge 4s and Ge 4p. A shell may have gaps between its marks, so its centre is a mean and needn't be a level. Weight in a distant band can pull a mark far out, and the centre too.", "Densities of states are of both spins, and are converged to about 5%, except beside narrow peaks and in dips. Those at the Fermi level are averaged over about 0.1 eV, so beside a steep edge they take in its tail.", "The rest of the states lies in shells that aren't named, such as most elements' outer s, or in no orbital, as between the atoms. Most metals' empty p shells aren't projected on, so their neighbours' counts and shares take in part of that weight.", "The remaining notes are on the crystal's structure and ground state.", "r²SCAN puts the magnetic metals Cr, Fe and Co too low in energy beside many of their compounds, so one that has been made can seem unstable, most of all where that element is among its competing phases.", "r²SCAN can give a metal moments that are too large, or that the real one lacks, and can choose the wrong order."], "caution": "The crystal's structure or ground state is in some doubt; see the notes after the results.", "structure": {"cell": {"a": 6.986, "c": 5.046}, "sites": [["Mn", "2b", 0, 0, 0], ["Co", "4d", "1/3", "2/3", 0], ["Co", "6g", 0.3182, 0, 0.25], ["Ge", "6g", 0.6503, 0, 0.25]], "relaxed_in": "r²SCAN", "starting_structure": "a calculated one from the Alexandria database"}, "values": {"filled_shells": {"Mn 3d": {"electrons_per_atom": 5.7, "centre_eV": -2.67, "lower_mark_eV": -4.9, "upper_mark_eV": -0.9}, "Co 3d": {"electrons_per_atom": 8.0, "centre_eV": -2.03, "lower_mark_eV": -4.3, "upper_mark_eV": -0.6}, "Ge 4s": {"electrons_per_atom": 1.4, "centre_eV": -9.91, "lower_mark_eV": -11.7, "upper_mark_eV": -5.4}, "Ge 4p": {"electrons_per_atom": 3.1, "centre_eV": -4.57, "lower_mark_eV": -7.3, "upper_mark_eV": -1.8}}, "states_at_the_fermi_level_per_eV_per_atom": 0.39, "mean_states_per_eV_per_atom_in_ranges_from_the_fermi_level": {"−1.5 to 0 eV": 1.3, "−0.3 to 0 eV": 0.71, "0 to 0.3 eV": 0.39, "0 to 1.5 eV": 0.58}, "shares_at_the_fermi_level_percent": {"Co 3d": 74, "Ge 4p": 11, "Mn 3d": 9, "Ge 4s": 1, "the rest": 5}, "states_at_the_fermi_level_per_eV_per_atom_of_its_element": {"Mn 3d": 0.31, "Co 3d": 0.51, "Ge 4s": 0.016, "Ge 4p": 0.12}}, "ground_state": {"method": "r²SCAN", "program": "our DFT code", "energy_above_hull_meV_per_atom": 149, "magnetic_order": "ferrimagnetic", "kind_of_order_is_decided_in_this_method": false}, "notes_on_the_results": {"notes": ["Within 1.5 eV of the Fermi level the density of states, per eV and atom and averaged over about 0.1 eV, is highest (2.11) at the lower end of that range. Within 1.5 eV of the Fermi level it is lowest (0.37) at +0.05 eV.", "The remaining notes are on the crystal's structure and ground state.", "The magnetic order is undecided, since the lowest states are too close to rank with confidence.", "In its magnetic order, a distortion shifts atoms by up to 0.06 Å, which is averaged out in the structure that is given."]}, "run_times": {"this_property": ["Our DFT code, r²SCAN single point with density of states (18 atoms, 252 k-points, 1,573-point k-mesh for the density of states, spin-polarised): 2.5 min on 16 vCPUs (AMD EPYC)."]}}